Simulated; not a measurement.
{"formula": "NiCr3O6", "space_group": "R3", "property": "a calculation that gave no result", "of": {"calculation": "magnetocrystalline anisotropy", "settings": {"functional": "r2SCAN", "self-consistent": false}}, "method": {"name": "magnetocrystalline anisotropy, for the crystal as relaxed in r²SCAN+U (U = 2.4 eV on Ni and 1 eV on Cr)", "program": "dft"}, "notes": ["The remaining notes are on the crystal's structure and ground state.", "In our tests on oxides, the gap in r²SCAN with a U missed measured ones by 0.5 eV on average, and was about as often too wide as too narrow.", "r²SCAN+U can choose the wrong magnetic order, or give one to a crystal that really has none."], "structure": {"cell": {"a": 4.963, "c": 13.532}, "sites": [["Ni", "3a", 0, 0, 0], ["Cr", "3a", 0, 0, 0.1998], ["Cr", "3a", 0, 0, 0.5057], ["Cr", "3a", 0, 0, 0.7035], ["O", "9b", 0.0028, 0.6844, 0.1069], ["O", "9b", 0.0428, 0.3634, 0.2695]], "relaxed_in": "r²SCAN+U (U = 2.4 eV on Ni and 1 eV on Cr)", "starting_structure": "a calculated one from the Open Quantum Materials Database"}, "ground_state": {"method": "r²SCAN+U", "program": "dft", "energy_above_hull_meV_per_atom": 28, "magnetic_order": "antiferromagnetic"}, "notes_on_the_results": {"notes": ["The anisotropy is not settled, since the spins' response to spin–orbit coupling comes out unstable. An unstable response may be the method's fault, or the calculated collinear order may be no minimum."]}, "run_times": {"this_calculation": ["r²SCAN single point with force-theorem magnetic anisotropy, stopped by an error, 3 runs (20 atoms, 98 k-points, spin-polarised): 43 to 58 s each on 16 vCPUs (AMD EPYC), summing to 2.5 min."]}}